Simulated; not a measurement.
{"material": "amorphous Al₀.₉Ti₀.₁O₁.₅₅ on monolayer WS₂", "family": "amorphous insulators on monolayer channels", "design": {"channel": "WS2", "host": "Al", "guest": "Ti", "share": 0.1, "nitrogen": 0}, "what": "one periodic stack of amorphous Al₀.₉Ti₀.₁O₁.₅₅ and monolayer WS₂, with two interfaces", "formula": "Al46Ti5W12H8O83S24", "method": "A stack is periodic, with one perfect trigonal prismatic sheet of 12 formula units between the two faces of a film of the insulator. The film was melted and quenched alone by the learned potential PET-MAD, with every mass set to 25 u, and four hydrogens on each face, which extra anions balance (two H₂O in an oxide). Restraints kept it within 21 Å, the anions apart, and each hydrogen on an anion near its face. That potential, with D3's dispersion, laid the sheet on the film and set the stack's height. Then r²SCAN+rVV10 relaxed its atoms for up to about eight steps at Γ, and r²SCAN at one other k-point lined up the sheet and the film's middle by the potentials at their atoms. The insulator's edges are medians over 6 cells of the glass alone, which PET-MAD quenched and r²SCAN relaxed. They are from PBE0 with 1/ε∞ of exact exchange, in one snapshot of PET-MAD's zero-point and 300 K vibrations. The sheet is cut from the 2H crystal, as r²SCAN+rVV10 relaxes that. Its edges are the free sheet's in HSE06, each moved as spin–orbit coupling moves r²SCAN's. The code is our DFT code, but for the crystal, the spin–orbit shifts and the glass's ε∞, which are VASP's.", "check_against_measurements": {"summary": "This method failed its check, against 20 barriers for holes by photoemission on MoS₂ and WS₂ of one or more layers. A change of insulator was 1.31 eV off (root mean square), where 0.5 was allowed and predicting no change gives 1.28. The values were 1.0 eV off, and the worst, one each of TiO₂ and ZnO, 2.5 eV. Three changes of channel on silica were 0.95 eV off, against 0.57. Six conduction edges by internal photoemission were from 0.4 eV too low to 1.4 eV too high. These figures are from before hydrogen was tethered to the anions in the melt. The channel's gap, which the barrier for electrons subtracts, is unchecked, as are the density, the permittivity and the bonds.", "properties": {}}, "caveats": ["The barriers rest on the dipoles of the film's faces, which the potential and the assumed amount of hydrogen set, and the standard errors leave that out. The potential feels no long-range field, and nothing keeps a film unpolarised. So a stack's barriers are for the film's middle, between faces whose own can differ by 2 eV. An insulator that is grown on a sheet may meet it quite differently, and its screening of the sheet's gap isn't included.", "A stack has a gap if r²SCAN gives it over 0.3 eV at its one k-point. The others are averaged in, and the mean is unsound if they are the majority.", "By our own rule, a cell is partly crystallised if its cations' strongest Bragg peak is over half a perfect crystal's. Glassy ones have 0.15 to 0.4 of it, and some lie between.", "The hybrid's gaps of these glasses can miss those of real films by about 2 eV either way. Silica's is 9.9 eV against a measured 8.9 (Afanas'ev and Stesmans, 2000).", "The quick quench leaves defects in some films, such as molecules of water, or silicon with under four anions."], "against_photoemission": "This very pair wasn't compared. In the check's Al₂O₃ on monolayer WS₂, the barrier for holes is 0.32 eV above one group's measured value. This design may miss by another amount.", "this_stack": {"electron_barrier_ev": 0.428, "hole_barrier_ev": 4.452, "r2scan_gap_at_one_k_point_ev": 0.522}, "mean_of_all_stacks": {"electron_barrier_ev": 1.7, "hole_barrier_ev": 3.183, "percent_with_a_gap": 100.0}, "partly_crystallised": false, "strongest_bragg_peak_of_the_cations": 0.176, "closest_pair_across_without_hydrogen": {"atoms": "S–O", "angstrom": 2.9}, "hydrogens_on_no_anion": 0, "oxygens_with_two_or_more_hydrogens": 0, "quench_ps": 14.4, "structure_from_learned_potential": {"lattice_angstrom": [[10.97, 0.0, 0.0], [-5.485, 9.5, 0.0], [0.0, 0.0, 25.971]], "sites_fractional": [["W", 0.1781, 0.6548, 0.0578], ["S", 0.8457, 0.3216, 0.9965], ["S", 0.8433, 0.3198, 0.1167], ["W", 0.3449, 0.988, 0.0577], ["S", 0.0126, 0.6549, 0.9971], ["S", 0.0109, 0.6541, 0.1175], ["W", 0.1779, 0.1542, 0.0573], ["S", 0.8444, 0.8196, 0.9969], ["S", 0.8448, 0.8224, 0.1171], ["W", 0.345, 0.4872, 0.0578], ["S", 0.0123, 0.1553, 0.9969], ["S", 0.0097, 0.1539, 0.1168], ["W", 0.511, 0.8201, 0.057], ["S", 0.1794, 0.489, 0.9976], ["S", 0.1775, 0.4873, 0.1176], ["W", 0.5117, 0.3206, 0.057], ["S", 0.1782, 0.9877, 0.9974], ["S", 0.1781, 0.988, 0.1175], ["W", 0.6784, 0.6534, 0.0576], ["S", 0.3444, 0.3211, 0.9973], ["S", 0.3452, 0.3202, 0.1174], ["W", 0.8446, 0.9871, 0.0562], ["S", 0.5115, 0.6522, 0.9981], ["S", 0.5116, 0.6547, 0.1177], ["W", 0.6786, 0.1541, 0.0561], ["S", 0.3435, 0.8213, 0.998], ["S", 0.346, 0.8223, 0.1178], ["W", 0.8449, 0.4877, 0.0569], ["S", 0.5103, 0.1534, 0.9967], ["S", 0.5141, 0.1549, 0.1163], ["W", 0.011, 0.8206, 0.0573], ["S", 0.6779, 0.4874, 0.9969], ["S", 0.6779, 0.4862, 0.1174], ["W", 0.0111, 0.3214, 0.0571], ["S", 0.6768, 0.9859, 0.9961], ["S", 0.6788, 0.9874, 0.1157], ["O", 0.4138, 0.3132, 0.2908], ["Al", 0.7384, 0.3514, 0.6684], ["O", 0.4432, 0.7254, 0.4137], ["O", 0.7752, 0.5159, 0.6964], ["Al", 0.4555, 0.0899, 0.6759], ["Al", 0.9256, 0.0983, 0.7801], ["Al", 0.5637, 0.1249, 0.247], ["O", 0.9535, 0.8123, 0.4801], ["O", 0.7365, 0.5474, 0.4313], ["Al", 0.7025, 0.6204, 0.3722], ["O", 0.9285, 0.29, 0.5143], ["Al", 0.4821, 0.3588, 0.6881], ["Al", 0.582, 0.1087, 0.3639], ["O", 0.7775, 0.7868, 0.6658], ["O", 0.5647, 0.2781, 0.6508], ["O", 0.7778, 0.2229, 0.3409], ["O", 0.2296, 0.5807, 0.8332], ["Al", 0.2728, 0.4486, 0.6763], ["O", 0.8702, 0.7028, 0.8705], ["Al", 0.1033, 0.7757, 0.7364], ["Al", 0.752, 0.6218, 0.6503], ["O", 0.13, 0.6055, 0.601], ["O", 0.5116, 0.8033, 0.8001], ["O", 0.4037, 0.1793, 0.7206], ["O", 0.7512, 0.2878, 0.4444], ["O", 0.8264, 0.6201, 0.5916], ["Al", 0.1006, 0.2089, 0.3681], ["O", 0.2416, 0.0578, 0.4644], ["O", 0.9412, 0.7007, 0.7706], ["O", 0.0772, 0.7061, 0.6728], ["O", 0.596, 0.0648, 0.6322], ["O", 0.5009, 0.0223, 0.3062], ["Ti", 0.549, 0.9441, 0.5794], ["O", 0.2187, 0.303, 0.4875], ["O", 0.972, 0.797, 0.3012], ["O", 0.2072, 0.4151, 0.3327], ["Al", 0.1594, 0.5541, 0.3467], ["O", 0.8767, 0.4157, 0.6246], ["Al", 0.9534, 0.6464, 0.3291], ["O", 0.0949, 0.3736, 0.6573], ["O", 0.4134, 0.1083, 0.2209], ["Al", 0.7021, 0.0645, 0.6934], ["O", 0.781, 0.4278, 0.7952], ["O", 0.5459, 0.4544, 0.75], ["O", 0.5306, 0.4966, 0.3574], ["O", 0.2783, 0.2684, 0.3888], ["Al", 0.2924, 0.6334, 0.5781], ["Al", 0.5497, 0.6912, 0.6493], ["O", 0.1626, 0.9514, 0.7517], ["O", 0.724, 0.7865, 0.3745], ["Ti", 0.2852, 0.6582, 0.4556], ["Al", 0.9409, 0.7631, 0.5471], ["O", 0.0534, 0.1471, 0.7287], ["O", 0.7623, 0.5419, 0.3261], ["Al", 0.3931, 0.4329, 0.7835], ["Al", 0.404, 0.6785, 0.8492], ["Ti", 0.6286, 0.8423, 0.4146], ["O", 0.3574, 0.821, 0.5869], ["Al", 0.7458, 0.5596, 0.7609], ["Al", 0.828, 0.2103, 0.4015], ["O", 0.2414, 0.0131, 0.3123], ["O", 0.8602, 0.8706, 0.5659], ["Al", 0.4361, 0.8319, 0.7437], ["Al", 0.8988, 0.8022, 0.8153], ["O", 0.1769, 0.1561, 0.2278], ["O", 0.6659, 0.0794, 0.2117], ["Al", 0.8737, 0.938, 0.6283], ["O", 0.9679, 0.0611, 0.4883], ["Al", 0.8052, 0.9395, 0.5164], ["O", 0.3467, 0.1781, 0.5695], ["O", 0.2619, 0.8037, 0.4748], ["O", 0.0665, 0.0676, 0.6287], ["Al", 0.0326, 0.1894, 0.6657], ["O", 0.2811, 0.2561, 0.7965], ["Al", 0.0546, 0.9803, 0.454], ["Al", 0.2072, 0.0459, 0.6024], ["Ti", 0.2258, 0.1357, 0.744], ["O", 0.4604, 0.547, 0.8386], ["Al", 0.3584, 0.3957, 0.3387], ["O", 0.6728, 0.3081, 0.2704], ["Al", 0.3139, 0.2464, 0.4537], ["O", 0.9249, 0.2483, 0.8002], ["O", 0.3011, 0.3075, 0.6784], ["O", 0.9881, 0.5029, 0.3159], ["O", 0.9343, 0.9717, 0.8158], ["Al", 0.8506, 0.4837, 0.5657], ["Al", 0.6376, 0.3628, 0.4297], ["O", 0.2997, 0.5007, 0.7426], ["Al", 0.6566, 0.8141, 0.762], ["O", 0.9207, 0.2955, 0.2394], ["Al", 0.8473, 0.3432, 0.2888], ["O", 0.3621, 0.5886, 0.6327], ["O", 0.2909, 0.9783, 0.6452], ["O", 0.6, 0.8224, 0.6009], ["O", 0.9999, 0.6931, 0.393], ["O", 0.847, 0.0774, 0.6512], ["O", 0.4927, 0.3041, 0.4735], ["Al", 0.92, 0.6499, 0.4507], ["Al", 0.5955, 0.3808, 0.3145], ["O", 0.1466, 0.5365, 0.415], ["O", 0.4555, 0.76, 0.9072], ["O", 0.2426, 0.7338, 0.33], ["O", 0.6783, 0.8186, 0.477], ["Ti", 0.7432, 0.2077, 0.51], ["O", 0.3044, 0.5886, 0.5168], ["O", 0.7581, 0.9942, 0.7462], ["O", 0.5349, 0.7637, 0.7081], ["Al", 0.3259, 0.9146, 0.3336], ["Al", 0.4937, 0.2239, 0.5345], ["Al", 0.1916, 0.7964, 0.6178], ["O", 0.5169, 0.0009, 0.7188], ["Al", 0.1878, 0.5612, 0.77], ["O", 0.2523, 0.7418, 0.748], ["Al", 0.3545, 0.9797, 0.4609], ["Al", 0.0464, 0.2487, 0.481], ["O", 0.502, 0.073, 0.5107], ["O", 0.4112, 0.9974, 0.3963], ["O", 0.9958, 0.2413, 0.4131], ["O", 0.934, 0.5929, 0.5134], ["Al", 0.0606, 0.9597, 0.3272], ["O", 0.0463, 0.1152, 0.3086], ["O", 0.0434, 0.0182, 0.3902], ["O", 0.6896, 0.3236, 0.5462], ["O", 0.5659, 0.5352, 0.6509], ["Al", 0.8759, 0.3463, 0.7656], ["O", 0.0272, 0.4871, 0.7333], ["O", 0.7691, 0.2484, 0.7118], ["O", 0.718, 0.0361, 0.535], ["O", 0.1076, 0.8659, 0.5769], ["Al", 0.041, 0.517, 0.6596], ["O", 0.6773, 0.0385, 0.4083], ["O", 0.5765, 0.2735, 0.3713], ["O", 0.7226, 0.7071, 0.7832], ["Al", 0.3121, 0.1445, 0.26], ["H", 0.7672, 0.1382, 0.2138], ["H", 0.1306, 0.0918, 0.1999], ["H", 0.0813, 0.1476, 0.2723], ["H", 0.0207, 0.3352, 0.2368], ["H", 0.8133, 0.4618, 0.8299], ["H", 0.5605, 0.5847, 0.8437], ["H", 0.5395, 0.8495, 0.9105], ["H", 0.8686, 0.7358, 0.9046]]}, "structure_after_r2scan": {"lattice_angstrom": [[10.97, 0.0, 0.0], [-5.485, 9.5, 0.0], [0.0, 0.0, 25.971]], "sites_fractional": [["W", 0.1879, 0.6168, 0.0577], ["S", 0.8556, 0.2843, 0.9961], ["S", 0.8547, 0.2829, 0.1169], ["W", 0.3544, 0.9503, 0.0573], ["S", 0.0221, 0.6172, 0.9969], ["S", 0.0208, 0.6164, 0.1179], ["W", 0.1886, 0.117, 0.0568], ["S", 0.8546, 0.7822, 0.9969], ["S", 0.855, 0.784, 0.1177], ["W", 0.3549, 0.45, 0.0573], ["S", 0.0218, 0.117, 0.9964], ["S", 0.0208, 0.1167, 0.1168], ["W", 0.5214, 0.7831, 0.0572], ["S", 0.1892, 0.4515, 0.9967], ["S", 0.1877, 0.4495, 0.1178], ["W", 0.5215, 0.2833, 0.0567], ["S", 0.188, 0.9499, 0.9967], ["S", 0.1883, 0.9508, 0.1179], ["W", 0.6881, 0.6161, 0.0576], ["S", 0.3548, 0.2839, 0.9964], ["S", 0.3557, 0.2836, 0.1172], ["W", 0.8545, 0.9496, 0.0566], ["S", 0.5221, 0.6158, 0.9975], ["S", 0.5214, 0.6166, 0.118], ["W", 0.6886, 0.1167, 0.0563], ["S", 0.3535, 0.7834, 0.9977], ["S", 0.3552, 0.784, 0.118], ["W", 0.855, 0.4501, 0.0569], ["S", 0.5208, 0.116, 0.9961], ["S", 0.523, 0.1171, 0.1162], ["W", 0.0218, 0.7836, 0.0574], ["S", 0.6885, 0.4506, 0.9966], ["S", 0.6878, 0.4487, 0.1177], ["W", 0.0219, 0.2842, 0.0567], ["S", 0.6876, 0.949, 0.9964], ["S", 0.6888, 0.9506, 0.117], ["O", 0.4181, 0.3557, 0.292], ["Al", 0.7401, 0.3489, 0.6674], ["O", 0.4455, 0.7696, 0.4161], ["O", 0.7765, 0.5124, 0.6965], ["Al", 0.4569, 0.0882, 0.6771], ["Al", 0.9265, 0.0969, 0.7821], ["Al", 0.5653, 0.1588, 0.2418], ["O", 0.9547, 0.8211, 0.4818], ["O", 0.7298, 0.5722, 0.4326], ["Al", 0.6854, 0.6467, 0.3768], ["O", 0.9006, 0.2826, 0.5039], ["Al", 0.4831, 0.3561, 0.6892], ["Al", 0.5717, 0.1507, 0.3569], ["O", 0.7841, 0.7847, 0.6677], ["O", 0.5652, 0.276, 0.6518], ["O", 0.7616, 0.2288, 0.3449], ["O", 0.2325, 0.5867, 0.8338], ["Al", 0.2721, 0.4474, 0.6767], ["O", 0.8652, 0.6907, 0.8679], ["Al", 0.1027, 0.7746, 0.7358], ["Al", 0.7547, 0.6199, 0.6507], ["O", 0.1354, 0.6069, 0.6012], ["O", 0.51, 0.8008, 0.8009], ["O", 0.4026, 0.1769, 0.721], ["O", 0.7373, 0.3161, 0.4414], ["O", 0.8213, 0.6174, 0.5904], ["Al", 0.08, 0.1974, 0.369], ["O", 0.2357, 0.0766, 0.4591], ["O", 0.9419, 0.699, 0.77], ["O", 0.076, 0.7043, 0.6724], ["O", 0.599, 0.0649, 0.6364], ["O", 0.495, 0.0561, 0.3004], ["Ti", 0.5562, 0.94, 0.5855], ["O", 0.2029, 0.3114, 0.4873], ["O", 0.9746, 0.8138, 0.2943], ["O", 0.2238, 0.474, 0.3243], ["Al", 0.1597, 0.5871, 0.3429], ["O", 0.8748, 0.4155, 0.6217], ["Al", 0.938, 0.6655, 0.328], ["O", 0.0943, 0.3723, 0.6573], ["O", 0.4229, 0.1628, 0.2185], ["Al", 0.7031, 0.0647, 0.6964], ["O", 0.7829, 0.4275, 0.7959], ["O", 0.5467, 0.4502, 0.7508], ["O", 0.5098, 0.5287, 0.3711], ["O", 0.2603, 0.2883, 0.3857], ["Al", 0.2964, 0.6353, 0.5776], ["Al", 0.5491, 0.6863, 0.6519], ["O", 0.1596, 0.9503, 0.7502], ["O", 0.7235, 0.8199, 0.3787], ["Ti", 0.2813, 0.6816, 0.4544], ["Al", 0.9391, 0.7641, 0.5476], ["O", 0.052, 0.1482, 0.7298], ["O", 0.7447, 0.577, 0.3263], ["Al", 0.3944, 0.4309, 0.7834], ["Al", 0.407, 0.6761, 0.8507], ["Ti", 0.6321, 0.8705, 0.423], ["O", 0.3631, 0.8235, 0.5881], ["Al", 0.7468, 0.5576, 0.7611], ["Al", 0.8244, 0.2381, 0.4063], ["O", 0.2404, 0.046, 0.308], ["O", 0.8634, 0.8776, 0.5669], ["Al", 0.436, 0.8319, 0.7452], ["Al", 0.8972, 0.7982, 0.8149], ["O", 0.1771, 0.2005, 0.2307], ["O", 0.6677, 0.1048, 0.2123], ["Al", 0.8751, 0.9363, 0.6306], ["O", 0.9569, 0.0629, 0.4851], ["Al", 0.8012, 0.9436, 0.5185], ["O", 0.3414, 0.1785, 0.5693], ["O", 0.25, 0.8238, 0.4712], ["O", 0.0671, 0.0663, 0.6311], ["Al", 0.0307, 0.1884, 0.6666], ["O", 0.2804, 0.2541, 0.796], ["Al", 0.0474, 0.984, 0.452], ["Al", 0.2064, 0.0444, 0.6032], ["Ti", 0.2248, 0.1356, 0.7431], ["O", 0.4537, 0.5386, 0.8395], ["Al", 0.3517, 0.4321, 0.3402], ["O", 0.6781, 0.3354, 0.2723], ["Al", 0.3033, 0.2667, 0.4507], ["O", 0.9257, 0.2475, 0.8011], ["O", 0.3019, 0.3073, 0.6802], ["O", 0.9743, 0.5224, 0.3181], ["O", 0.9355, 0.9689, 0.8167], ["Al", 0.8379, 0.4766, 0.5619], ["Al", 0.6252, 0.3894, 0.4291], ["O", 0.3012, 0.5008, 0.7432], ["Al", 0.6562, 0.8128, 0.7638], ["O", 0.9263, 0.3025, 0.2491], ["Al", 0.8454, 0.3562, 0.2925], ["O", 0.3637, 0.5863, 0.6324], ["O", 0.2932, 0.9779, 0.6452], ["O", 0.6079, 0.8197, 0.6048], ["O", 0.9875, 0.7153, 0.3913], ["O", 0.8458, 0.0745, 0.6531], ["O", 0.4799, 0.3254, 0.4724], ["Al", 0.914, 0.6602, 0.45], ["Al", 0.5959, 0.4118, 0.311], ["O", 0.1467, 0.5641, 0.4115], ["O", 0.488, 0.7512, 0.9067], ["O", 0.2355, 0.7655, 0.3264], ["O", 0.6679, 0.8154, 0.4822], ["Ti", 0.7099, 0.1897, 0.5005], ["O", 0.3085, 0.6092, 0.5139], ["O", 0.7582, 0.9934, 0.7486], ["O", 0.536, 0.7649, 0.7091], ["Al", 0.3229, 0.9445, 0.3276], ["Al", 0.4848, 0.2354, 0.5308], ["Al", 0.193, 0.7957, 0.6181], ["O", 0.5173, 0.002, 0.7219], ["Al", 0.1894, 0.5627, 0.7706], ["O", 0.2522, 0.7417, 0.7474], ["Al", 0.3477, 0.9981, 0.4548], ["Al", 0.0299, 0.2495, 0.4781], ["O", 0.4929, 0.0914, 0.5003], ["O", 0.4148, 0.0253, 0.391], ["O", 0.9902, 0.2548, 0.4095], ["O", 0.9273, 0.5944, 0.5114], ["Al", 0.0555, 0.9739, 0.3216], ["O", 0.0301, 0.1242, 0.3071], ["O", 0.0356, 0.0196, 0.3875], ["O", 0.6757, 0.3203, 0.5432], ["O", 0.5677, 0.5333, 0.6529], ["Al", 0.8784, 0.3471, 0.7665], ["O", 0.0292, 0.4865, 0.7335], ["O", 0.7733, 0.2502, 0.7121], ["O", 0.7075, 0.0359, 0.538], ["O", 0.1057, 0.8638, 0.5783], ["Al", 0.0395, 0.5164, 0.6582], ["O", 0.6986, 0.0717, 0.4328], ["O", 0.567, 0.308, 0.3685], ["O", 0.7235, 0.7059, 0.7818], ["Al", 0.316, 0.1883, 0.2586], ["H", 0.7691, 0.1572, 0.2137], ["H", 0.1431, 0.1649, 0.1967], ["H", 0.071, 0.1657, 0.2717], ["H", 0.0271, 0.352, 0.2453], ["H", 0.8136, 0.4623, 0.8307], ["H", 0.5394, 0.5562, 0.8563], ["H", 0.5432, 0.8509, 0.9115], ["H", 0.8613, 0.7163, 0.903]]}, "definitions": "The barrier for holes is the channel's valence edge less the insulator's, and that for electrons is the insulator's conduction edge less the channel's. By our own rule, the glass's valence edge passes over one filled level for every 20 anions, which in oxides usually puts it 0.2 to 0.7 eV under the highest, and with nitrogen can put it further. Its conduction edge passes over up to as many empty levels that are spread over fewer than ten atoms.", "run_times": ["r²SCAN and HSE06 on the channel in our DFT code, 2 runs (3 to 12 atoms): 22 to 28 s each on 16 vCPUs (AMD EPYC, Intel Xeon).", "melt, quench and vibrations of the glass with PET-MAD, 6 runs (125 atoms): 1,057 to 2,979 s each on 4 vCPUs (AMD EPYC, Intel Xeon).", "r²SCAN relaxation of the glass in our DFT code, 6 runs (125 atoms): 115 to 722 s each on 16 vCPUs (AMD EPYC, Intel Xeon).", "levels of the glass in our DFT code, once with HSE06 and twice with dielectric-dependent PBE0, 6 runs (125 atoms): 191 to 329 s each on 16 vCPUs (AMD EPYC).", "melt and quench of the film with PET-MAD, 16 runs (142 atoms): 2,288 to 2,883 s each on 4 vCPUs (AMD EPYC).", "relaxation of the sheet on the film with PET-MAD and D3, 16 runs (178 atoms): 428 to 734 s each on 4 vCPUs (AMD EPYC).", "r²SCAN+rVV10 relaxation of the stack in our DFT code, 16 runs (178 atoms): 55 to 167 s each on 16 vCPUs (AMD EPYC, Intel Xeon)."]}